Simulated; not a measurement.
{"formula": "Ce3CmV4O16", "space_group": "C222", "property": "effective masses", "method": {"name": "r²SCAN+U without spin–orbit coupling or phonons, as the bare bands' conductivity masses, averaged over each edge's carriers at 300 K", "program": "The DFT code and BoltzTraP2 26.3.1"}, "notes": ["A carrier's mass is the harmonic mean over directions.", "The distance to the next band is the least at one k-point, among the states within 0.1 eV of the edge.", "A density-of-states mass is that of one band with both spins which would hold as many carriers.", "The moments are held in their order, which a real crystal may have lost at 300 K. Another order, even of nearly the same energy, can halve or double a heavy mass.", "Values are capped at 50 mₑ. A heavier mass is only rough, and the interpolation's noise can make it far too light.", "The calculated cell is nearly 2 copies of a smaller one. That folds the bands, so the next band can be the same one, brought from another wavevector.", "These masses can depend strongly on the U, and with the same U two codes differed by a quarter in one of our tests. Real carriers in such a crystal may hop as small polarons, which are left out.", "In reality an actinide's 5f bands are much changed by spin–orbit coupling and by correlation, which are left out, so the figures for any edge that is made of them are only a rough guide.", "The remaining notes are on the crystal's structure and ground state.", "Nearly all the compounds of Cm from which the hull is built are copies of like elements' compounds, so a missing competing phase is likelier than usual.", "In our tests on UO₂, CeO₂ and CeF₃, the gap in r²SCAN+U was about 1 to 3 eV too narrow (against the measured gaps in Chen and Kaltsoyannis, J. Phys. Chem. C 126, 11426, 2022; Lukens et al., Chemical Science, 2023; and Itoh et al., Journal of Luminescence, 2009).", "r²SCAN+U can choose the wrong magnetic order, or give one to a crystal that really has none."], "caution": "Some of these results are doubtful; see the notes after them.", "structure": {"cell": {"a": 6.487, "b": 10.419, "c": 10.426}, "sites": [["Ce", "2a", 0, 0, 0], ["Ce", "4k", 0.25, 0.25, 0.2513], ["Cm", "2c", 0.5, 0, 0.5], ["V", "2b", 0, 0.5, 0], ["V", "2d", 0, 0, 0.5], ["V", "4k", 0.25, 0.25, 0.7469], ["O", "8l", 0.0829, 0.3407, 0.6575], ["O", "8l", 0.0817, 0.161, 0.837], ["O", "8l", 0.1685, 0.4106, 0.0892], ["O", "8l", 0.1694, 0.089, 0.4109]], "relaxed_in": "r²SCAN+U (U = 1 eV on Ce and 1 eV on V)", "starting_structure": "a guess, made by putting other elements into another crystal's structure, with its cell estimated from like compounds, by learned potentials and a fit to DFT's volumes"}, "values": {"electron_mass_mₑ": 1.0, "electron_masses_by_direction_mₑ": {"along a": 0.66, "along b": 1.4, "along c": 1.4}, "electron_density_of_states_mass_mₑ": 0.64, "effective_density_of_conduction_states_at_300_K_per_cm3": 1.3e+19, "distance_to_the_next_conduction_band_of_its_spin_eV": 0.31, "distance_to_the_conduction_bottom_of_the_other_spin_eV": 0.18, "hole_mass_mₑ": 13, "hole_masses_by_direction_mₑ": {"along a": 4.6, "along b": "over 50", "along c": "over 50"}, "hole_density_of_states_mass_mₑ": 8.6, "effective_density_of_valence_states_at_300_K_per_cm3": 6.3e+20, "distance_to_the_next_valence_band_of_its_spin_eV": 0.0, "distance_to_the_valence_top_of_the_other_spin_eV": "over 3"}, "ground_state": {"method": "r²SCAN+U", "program": "dft", "energy_above_hull_meV_per_atom": 1, "magnetic_order": "ferromagnetic", "kind_of_order_is_decided_in_this_method": false}, "notes_on_the_results": {"notes": ["Holes: 4.61 mₑ along a, 110 along b and 1100 along c, with a harmonic mean of 13.2. Their density-of-states mass, that of one band with both spins which would hold as many carriers as all their valleys do, is 8.62 mₑ. At the edge's own wavevector, the next band of its spin lies 0.04 eV lower. Among the states within 0.1 eV of the edge, that vertical distance falls to zero. The other spin's edge lies about 3.04 eV lower.", "The gap of these bands, 0.35 eV, is well under HSE06's, 1.95, so their edges may be other states than the real ones, or have other shapes.", "The conduction band may be cerium's 4f, which r²SCAN misplaces.", "The remaining notes are on the crystal's structure and ground state.", "The magnetic order is undecided, since the lowest states are too close to rank with confidence.", "The gap depends on the order: in r²SCAN+U and on the same k-points, another state, with opposed spins and no net moment, has a gap that is 0.08 eV wider."], "on_the_method": {"known_error": "We have no test on magnets or on bands as narrow as its holes', whose masses depend strongly on the functional and the U, and whose real carriers often hop as small polarons."}}, "run_times": {"this_property": ["r²SCAN+U single point with band energies, 6 runs (24 atoms, 120 k-points, spin-polarised): from 2.8 min (bands at 9 k-points) to 17 min (bands at 320 k-points) on 16 vCPUs (Intel Xeon), summing to 42 min.", "BoltzTraP2, band interpolation and Boltzmann transport (24 atoms, 7 bands, 249 irreducible k-points): 8 s on 4 vCPUs (AMD EPYC).", "Together these used 11 vCPU-hours."]}}